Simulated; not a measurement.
{"formula": "Cu2ZnSnTe2Se2", "space_group": "C2", "property": "band gap under pressure", "method": {"name": "r²SCAN+rVV10, from cells of slightly less and more volume with the shape and atoms relaxed, at 0 K", "program": "dft", "known_error": "In our tests of r²SCAN on nine mostly stiff crystals without moments, the gap's dE/d ln V was on average 1.0 eV from the measured one and its dE/dP 7 meV per GPa, though a soft crystal's error per GPa can be many times that."}, "notes": ["The remaining notes are on the crystal's structure and ground state.", "r²SCAN+rVV10 puts Cu's and Ag's filled d levels too high, so such a compound's gap is typically 0.6 to 1.1 eV too narrow, and can close."], "caution": "Some of these results are doubtful; see the notes after them.", "values": {"gap_slope_with_pressure_meV_per_GPa": 23.8, "gap_slope_with_log_volume_eV": -1.44, "least_direct_gap_slope_with_log_volume_eV": -1.44, "hydrostatic_bulk_modulus_GPa": 60.3}, "structure": {"cell": {"a": 13.128, "b": 5.882, "c": 5.869, "beta": 116.36}, "sites": [["Cu", "4c", 0.25, 0, 0.2766], ["Zn", "2a", 0, 0.5186, 0], ["Sn", "2b", 0, 0.9775, 0.5], ["Te", "4c", 0.1383, 0.2591, 0.8968], ["Se", "4c", 0.1333, 0.7389, 0.3715]], "relaxed_in": "r²SCAN+rVV10", "starting_structure": "a calculated one from the Open Quantum Materials Database"}, "ground_state": {"method": "r²SCAN+rVV10", "program": "dft", "energy_above_hull_meV_per_atom": 36, "band_gap_eV": 0.07, "band_gap_with_spin_orbit_eV": 0.0, "magnetic_order": "none"}, "notes_on_the_results": {"notes": ["With 1% less and more volume (steps of 0.01 in ln V), and the shape and atoms relaxed, the pressure changes by +0.62 and −0.59 GPa, which is a bulk modulus of 60.3 GPa. Each 1% of volume changes a by 0.33%, b by 0.33% and c by 0.35%, and the angles too.", "The r²SCAN+rVV10 gap changes by +15 meV when squeezed and by −14 meV when stretched, so dE/d ln V is −1.44 eV and dE/dP is 23.8 meV per GPa.", "The gap stays direct, so the least direct gap has nearly the same slope.", "Spin–orbit coupling closes the gap in r²SCAN+rVV10, so these values, which leave it out, may be far off."]}, "run_times": {"this_property": ["r²SCAN+rVV10 relaxation in a fixed cell, 7 runs (8 atoms, 432 k-points): from 22 s (1 step) to 51 s (5 steps) on 16 vCPUs (AMD EPYC), summing to 4.7 min.", "r²SCAN+rVV10 single point with band energies, 3 runs (8 atoms, 245 k-points, bands at 282 k-points): 25 to 29 s each on 16 vCPUs (AMD EPYC), summing to 80 s.", "Together these used 97 vCPU-minutes."]}}